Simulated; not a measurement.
{"formula": "Ir2NbAl", "space_group": "P4/mmm", "property": "relaxed structure and formation energy", "method": {"name": "r²SCAN", "program": "our DFT code", "known_error": "On alloys and other crystals with few anions or none in our tests, it missed measured formation enthalpies by 0.05 eV per atom and volumes by 1.5% on average. Its competing phases and elements may have used any of our builds. Put on one zero, their energies agreed within 0.13 meV per atom in nine of ten, but about one magnetic run in fifty ended in another state."}, "notes": ["A learned potential took the relaxation's first steps, and DFT finished it. No distortion of lower symmetry was looked for, except any that an order of spins or orbitals brings, so the crystal may be unstable against one.", "The values with spin–orbit coupling rest on a further run, with no atom moved. All the others leave it out. In our tests on six compounds, our DFT code and VASP differed by 0.01 eV per atom on average in the coupling's effect on the formation energy.", "The hull is built from a list of measured and predicted phases of these elements, in the same method. Most of those were relaxed by a learned potential and then loosely by DFT, which in a few left the potential's cell as it was.", "In our tests the cohesive energies of 22 transition metals missed by 0.4 eV per atom on average, and a compound carries its elements' errors in proportion.", "The states at the Fermi level are averaged over about 0.1 eV.", "The formation energy is relative to fcc Ir, bcc Nb and fcc Al.", "Our list of phases has no other structure of this formula, so none was compared."], "structure": {"cell": {"a": 2.895, "c": 6.986}, "sites": [["Ir", "2g", 0, 0, 0.2741], ["Nb", "1c", 0.5, 0.5, 0], ["Al", "1d", 0.5, 0.5, 0.5]], "relaxed_in": "r²SCAN", "before_relaxation": {"source": "a calculated one from the Open Quantum Materials Database", "space_group": "P4/mmm", "cell": {"a": 2.916, "c": 7.042}, "sites": [["Ir", "2g", 0, 0, 0.2731], ["Nb", "1c", 0.5, 0.5, 0], ["Al", "1d", 0.5, 0.5, 0.5]]}}, "values": {"formation_energy_eV_per_atom": -0.874, "energy_above_hull_meV_per_atom": 0, "cohesive_energy_eV_per_atom": 6.94, "band_gap_eV": 0.0, "states_at_fermi_level_per_eV_per_atom": 0.42, "unenhanced_sommerfeld_coefficient_mJ_per_K2_per_mol_of_atoms": 0.99, "density_g_per_cm3": 14.3, "volume_Å3_per_atom": 14.64, "magnetic_order": "none", "formation_energy_with_spin_orbit_eV_per_atom": -0.856, "band_gap_with_spin_orbit_eV": 0.0, "states_at_fermi_level_with_spin_orbit_per_eV_per_atom": 0.43, "dimensions_of_bonding": 3, "is_polar": false, "nearest_neighbours_Å": {"Ir–Al": 2.58, "Ir–Nb": 2.8}, "neighbours": {"Ir": "4 Al at 2.58 Å, 4 Nb at 2.80 Å and 4 Ir at 2.89 Å", "Nb": "8 Ir at 2.80 Å and 4 Nb at 2.89 Å [cuboctahedron]", "Al": "8 Ir at 2.58 Å and 4 Al at 2.89 Å [distorted cuboctahedron]"}, "shortest_distances_of_other_pairs_Å": {"Nb–Al": 3.49}, "lowest_mixture_of_other_formulas": [{"formula": "NbIr3Al2", "space_group": "P4/mmm", "share_of_atoms": 0.75, "formation_energy_eV_per_atom": -0.943, "structure_is_from": "Alexandria"}, {"formula": "NbIr", "space_group": "Cmcm", "share_of_atoms": 0.25, "formation_energy_eV_per_atom": -0.59}], "energy_above_that_mixture_meV_per_atom": -19}, "notes_on_the_results": {"notes": ["The relaxed crystal is itself among the listed phases, one from OQMD.", "No lower state came from starting with parallel or opposed spins."]}, "run_times": {"relaxation_and_ground_state": ["The learned potential PET-MAD, first guess at the structure, which DFT may not use (4 atoms): 11 s on 4 vCPUs (Intel Xeon).", "Our DFT code, r²SCAN single point, 9 runs: from 3 s (4 atoms, 144 k-points, spin-polarised) to 30 s (8 atoms, 288 k-points, spin-polarised, light settings) on 4 vCPUs, summing to 89 s.", "Our DFT code, r²SCAN relaxation, 2 runs (4 atoms): 10 s (648 k-points, 5 steps) and 16 s (3,584 k-points, 4 steps) on 4 vCPUs.", "Our DFT code, r²SCAN single point with band energies (4 atoms, 726 k-points, bands at 333 k-points): 9 s on 4 vCPUs (Intel Xeon 6975P-C).", "Our DFT code, r²SCAN single point with density of states (4 atoms, 2,744 k-points): 14 s on 4 vCPUs (AMD EPYC).", "Our DFT code, r²SCAN+SOC single point with density of states (4 atoms, 2,744 k-points): 36 s on 4 vCPUs (AMD EPYC).", "Together these used 12 vCPU-minutes."]}}